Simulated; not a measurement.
{"formula": "ZnSnP2", "space_group": "I-42d", "property": "the optical frequencies, with the atoms that move in each", "method": {"name": "lattice dynamics at Γ, starting from the crystal as relaxed in vdW-DF-cx", "program": "VASP 6.6.1", "run_in": "vdW-DF-cx", "as_run": ["VASP calculated the vibrations at Γ from displacements in vdW-DF-cx, for the relaxed crystal."], "in_general": "The harmonic frequencies at the zone centre of the primitive cell are calculated in the ground state's own method and magnetic order, for a metal or an insulator. They leave out the longitudinal shift, anharmonicity and the rest of the zone, so they can't show that a crystal is stable. Against 15 or more crystals' measurements, r²SCAN's and HSE06's highest frequency was typically 2 or 3% off, more if soft. Our DFT code gives the force constants, or VASP the forces on displaced atoms, from which our own scripts take them. The scripts impose the crystal's symmetry and the acoustic sum rule, and find the modes."}, "notes": ["VASP calculated the vibrations at Γ from displacements in vdW-DF-cx, for the relaxed crystal."], "values": {"lowest_optical_vibration_at_Γ_in_cm⁻¹": 76, "highest_vibration_at_Γ_without_the_longitudinal_shift_in_cm⁻¹": 349}, "structure": {"cell": {"a": 5.637, "c": 11.314}, "sites": [["Zn", "4a", 0, 0, 0], ["Sn", "4b", 0, 0, 0.5], ["P", "8d", 0.2259, 0.25, 0.125]], "relaxed_in": "vdW-DF-cx", "starting_structure": "a calculated one from the Materials Project"}, "notes_on_the_results": {"notes": ["Optical vibrations at Γ in cm⁻¹, each with the element that has the largest share of its kinetic energy: 76 (×2, 47% Sn), 94 (51% Zn), 98 (49% Sn), 109 (×2, 44% Zn), 173 (×2, 67% Zn), 199 (55% Zn), 298 (100% P), 299 (100% P), 313 (×2, 76% P), 315 (74% P), 322 (×2, 81% P), 327 (×2, 85% P), 328 (100% P), 348 (88% P), 349 (88% P). In a polar crystal these are the transverse frequencies.", "Each element's frequency in cm⁻¹, if one of its atoms moved in every primitive cell, all in step, with the other atoms held, as a root mean square over sites and directions: Zn 168, Sn 159 and P 300. The root mean square of all the frequencies at Γ, with the three acoustic ones as zero, is 241 cm⁻¹."]}, "run_times": {"this_calculation": ["VASP, vdW-DF-cx forces in one displaced cell for Γ phonons, 7 runs (8 atoms, 200 k-points): 2.1 to 4.6 min each on 16 vCPUs, summing to 23 min."]}}